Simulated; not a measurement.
{"material": "amorphous Zr₁O₁.₄₅N₀.₃₆ on monolayer WSe₂", "family": "amorphous insulators on monolayer channels", "design": {"channel": "WSe2", "host": "Zr", "guest": "Zr", "share": 0.5, "nitrogen": 0.2}, "what": "one periodic stack of amorphous Zr₁O₁.₄₅N₀.₃₆ and monolayer WSe₂, with two interfaces", "formula": "W12Zr42H8N16O64Se24", "method": "A stack is periodic, with one perfect trigonal prismatic sheet of 12 formula units between the two faces of a film of the insulator. The film was melted and quenched alone by the learned potential PET-MAD, with every mass set to 25 u, and four hydrogens on each face, which extra anions balance (two H₂O in an oxide). Restraints kept it within 21 Å, the anions apart, and each hydrogen on an anion near its face. That potential, with D3's dispersion, laid the sheet on the film and set the stack's height. Then r²SCAN+rVV10 relaxed its atoms for up to about eight steps at Γ, and r²SCAN at one other k-point lined up the sheet and the film's middle by the potentials at their atoms. The insulator's edges are medians over 6 cells of the glass alone, which PET-MAD quenched and r²SCAN relaxed. They are from PBE0 with 1/ε∞ of exact exchange, in one snapshot of PET-MAD's zero-point and 300 K vibrations. The sheet is cut from the 2H crystal, as r²SCAN+rVV10 relaxes that. Its edges are the free sheet's in HSE06, each moved as spin–orbit coupling moves r²SCAN's. The code is our DFT code, but for the crystal, the spin–orbit shifts and the glass's ε∞, which are VASP's.", "check_against_measurements": {"summary": "This method failed its check, against 20 barriers for holes by photoemission on MoS₂ and WS₂ of one or more layers. A change of insulator was 1.31 eV off (root mean square), where 0.5 was allowed and predicting no change gives 1.28. The values were 1.0 eV off, and the worst, one each of TiO₂ and ZnO, 2.5 eV. Three changes of channel on silica were 0.95 eV off, against 0.57. Six conduction edges by internal photoemission were from 0.4 eV too low to 1.4 eV too high. These figures are from before hydrogen was tethered to the anions in the melt. The channel's gap, which the barrier for electrons subtracts, is unchecked, as are the density, the permittivity and the bonds.", "properties": {}}, "caveats": ["The barriers rest on the dipoles of the film's faces, which the potential and the assumed amount of hydrogen set, and the standard errors leave that out. The potential feels no long-range field, and nothing keeps a film unpolarised. So a stack's barriers are for the film's middle, between faces whose own can differ by 2 eV. An insulator that is grown on a sheet may meet it quite differently, and its screening of the sheet's gap isn't included.", "A stack has a gap if r²SCAN gives it over 0.3 eV at its one k-point. The others are averaged in, and the mean is unsound if they are the majority.", "By our own rule, a cell is partly crystallised if its cations' strongest Bragg peak is over half a perfect crystal's. Glassy ones have 0.15 to 0.4 of it, and some lie between.", "The hybrid's gaps of these glasses can miss those of real films by about 2 eV either way. Silica's is 9.9 eV against a measured 8.9 (Afanas'ev and Stesmans, 2000).", "The quick quench leaves defects in some films, such as molecules of water, or silicon with under four anions."], "this_stack": {"electron_barrier_ev": 1.53, "hole_barrier_ev": 0.846, "r2scan_gap_at_one_k_point_ev": 1.444}, "mean_of_all_stacks": {"electron_barrier_ev": 0.966, "hole_barrier_ev": 1.41, "percent_with_a_gap": 100.0}, "partly_crystallised": false, "strongest_bragg_peak_of_the_cations": 0.206, "closest_pair_across_without_hydrogen": {"atoms": "Se–Zr", "angstrom": 3.16}, "hydrogens_on_no_anion": 0, "oxygens_with_two_or_more_hydrogens": 0, "quench_ps": 15.0, "structure_from_learned_potential": {"lattice_angstrom": [[11.424, 0.0, 0.0], [-5.712, 9.894, 0.0], [0.0, 0.0, 26.092]], "sites_fractional": [["W", 0.1552, 0.6722, 0.0672], ["Se", 0.8219, 0.339, 0.0037], ["Se", 0.823, 0.3385, 0.1314], ["W", 0.3231, 0.0063, 0.0661], ["Se", 0.9883, 0.6709, 0.0034], ["Se", 0.9896, 0.6732, 0.1312], ["W", 0.1555, 0.1752, 0.0655], ["Se", 0.8204, 0.8376, 0.0048], ["Se", 0.8226, 0.8394, 0.1311], ["W", 0.322, 0.5061, 0.0671], ["Se", 0.9871, 0.1725, 0.0027], ["Se", 0.9897, 0.173, 0.1304], ["W", 0.4887, 0.8391, 0.0674], ["Se", 0.1557, 0.5061, 0.0033], ["Se", 0.1554, 0.5059, 0.1311], ["W", 0.4883, 0.3386, 0.0671], ["Se", 0.1551, 0.0053, 0.0026], ["Se", 0.1546, 0.0083, 0.1273], ["W", 0.6545, 0.6713, 0.0684], ["Se", 0.3241, 0.3412, 0.0027], ["Se", 0.3211, 0.339, 0.1304], ["W", 0.8223, 0.0065, 0.0674], ["Se", 0.4901, 0.6727, 0.0039], ["Se", 0.4878, 0.6725, 0.1313], ["W", 0.6554, 0.1725, 0.0675], ["Se", 0.3225, 0.8384, 0.0032], ["Se", 0.3219, 0.8402, 0.1306], ["W", 0.8229, 0.5052, 0.0679], ["Se", 0.4901, 0.1732, 0.0031], ["Se", 0.4872, 0.1719, 0.1308], ["W", 0.9879, 0.8373, 0.0666], ["Se", 0.6563, 0.5061, 0.0041], ["Se", 0.6547, 0.5033, 0.1316], ["W", 0.9891, 0.3394, 0.067], ["Se", 0.6553, 0.0056, 0.0038], ["Se", 0.6556, 0.0058, 0.131], ["Zr", 0.6769, 0.5833, 0.4079], ["O", 0.4427, 0.2241, 0.5228], ["N", 0.9829, 0.5877, 0.7152], ["O", 0.2147, 0.1756, 0.5865], ["Zr", 0.0379, 0.7488, 0.6673], ["N", 0.7351, 0.9458, 0.6766], ["Zr", 0.5686, 0.2909, 0.7008], ["N", 0.6807, 0.5515, 0.3269], ["O", 0.8737, 0.5914, 0.3979], ["Zr", 0.7506, 0.8021, 0.6339], ["O", 0.6474, 0.6482, 0.236], ["Zr", 0.9188, 0.1943, 0.4925], ["O", 0.8837, 0.2066, 0.6523], ["O", 0.3588, 0.5331, 0.2902], ["O", 0.0935, 0.2742, 0.3139], ["Zr", 0.5835, 0.1467, 0.5148], ["N", 0.7281, 0.3356, 0.6438], ["O", 0.374, 0.1471, 0.7278], ["Zr", 0.0023, 0.7661, 0.4376], ["O", 0.3121, 0.4318, 0.6247], ["Zr", 0.4744, 0.9018, 0.3109], ["Zr", 0.7082, 0.7528, 0.3023], ["O", 0.3567, 0.8039, 0.7595], ["O", 0.0157, 0.0846, 0.5154], ["O", 0.107, 0.8749, 0.3724], ["O", 0.6293, 0.3675, 0.4281], ["O", 0.038, 0.4962, 0.3266], ["O", 0.7758, 0.9739, 0.4684], ["Zr", 0.1242, 0.7301, 0.5356], ["Zr", 0.6101, 0.4652, 0.2553], ["Zr", 0.3726, 0.1177, 0.2804], ["Zr", 0.7646, 0.8285, 0.8125], ["O", 0.1033, 0.4726, 0.667], ["O", 0.6133, 0.8098, 0.7704], ["O", 0.1988, 0.7961, 0.4586], ["N", 0.5127, 0.0037, 0.6864], ["O", 0.9645, 0.686, 0.2835], ["O", 0.7441, 0.4041, 0.2613], ["O", 0.79, 0.6907, 0.4691], ["O", 0.4307, 0.3063, 0.6464], ["O", 0.8133, 0.3488, 0.3724], ["O", 0.3306, 0.7739, 0.3684], ["O", 0.5538, 0.6798, 0.6589], ["Zr", 0.1862, 0.0558, 0.5249], ["O", 0.7327, 0.8445, 0.885], ["Zr", 0.7903, 0.5758, 0.7386], ["O", 0.7408, 0.3644, 0.528], ["O", 0.7408, 0.3696, 0.7447], ["Zr", 0.5207, 0.8162, 0.7091], ["O", 0.0287, 0.8545, 0.5128], ["Zr", 0.3199, 0.4871, 0.457], ["O", 0.7997, 0.1286, 0.3555], ["O", 0.2304, 0.0721, 0.4497], ["O", 0.6696, 0.7699, 0.5536], ["Zr", 0.9803, 0.306, 0.368], ["O", 0.295, 0.311, 0.4933], ["N", 0.8957, 0.913, 0.3224], ["O", 0.5058, 0.93, 0.5068], ["O", 0.1173, 0.8603, 0.7429], ["Zr", 0.6457, 0.1605, 0.3915], ["Zr", 0.2834, 0.3335, 0.3196], ["O", 0.9119, 0.9333, 0.5896], ["O", 0.4787, 0.0917, 0.3367], ["O", 0.3004, 0.2679, 0.3889], ["O", 0.9724, 0.5959, 0.4888], ["O", 0.3227, 0.7488, 0.2724], ["Zr", 0.4232, 0.2652, 0.4471], ["Zr", 0.8968, 0.3748, 0.6967], ["N", 0.2025, 0.9485, 0.24], ["Zr", 0.7694, 0.4776, 0.5905], ["N", 0.9086, 0.2543, 0.7525], ["Zr", 0.3957, 0.8668, 0.4402], ["O", 0.3816, 0.5372, 0.5372], ["Zr", 0.0452, 0.8765, 0.3013], ["O", 0.1301, 0.5374, 0.8004], ["O", 0.9116, 0.9912, 0.7833], ["N", 0.2706, 0.6979, 0.5673], ["O", 0.9987, 0.3771, 0.4446], ["O", 0.255, 0.758, 0.6715], ["O", 0.3994, 0.693, 0.463], ["O", 0.8124, 0.6871, 0.7991], ["O", 0.4737, 0.0943, 0.4436], ["O", 0.6034, 0.49, 0.5797], ["Zr", 0.8476, 0.8739, 0.5112], ["O", 0.4862, 0.4875, 0.4371], ["Zr", 0.7877, 0.9601, 0.3917], ["O", 0.2458, 0.475, 0.3822], ["Zr", 0.2387, 0.6071, 0.3259], ["Zr", 0.2441, 0.136, 0.6645], ["Zr", 0.8555, 0.5122, 0.3202], ["O", 0.9448, 0.9142, 0.4279], ["O", 0.261, 0.9354, 0.5513], ["N", 0.7435, 0.199, 0.4618], ["Zr", 0.838, 0.4207, 0.4544], ["N", 0.2261, 0.9538, 0.6529], ["Zr", 0.3643, 0.9033, 0.6115], ["N", 0.5824, 0.4674, 0.7232], ["Zr", 0.4033, 0.3728, 0.5678], ["Zr", 0.1135, 0.0706, 0.3917], ["O", 0.5344, 0.093, 0.5882], ["Zr", 0.3296, 0.9467, 0.7234], ["Zr", 0.9095, 0.0914, 0.7207], ["O", 0.9823, 0.6397, 0.5954], ["O", 0.4804, 0.0256, 0.2461], ["O", 0.9973, 0.1578, 0.4123], ["O", 0.6684, 0.7512, 0.3828], ["Zr", 0.482, 0.7515, 0.5413], ["Zr", 0.1858, 0.4925, 0.5971], ["O", 0.3581, 0.587, 0.7235], ["O", 0.5747, 0.9525, 0.3911], ["N", 0.0579, 0.3304, 0.555], ["N", 0.4157, 0.3086, 0.2683], ["Zr", 0.9967, 0.15, 0.6004], ["N", 0.8391, 0.7079, 0.6724], ["O", 0.5254, 0.8641, 0.6075], ["N", 0.0698, 0.1347, 0.6747], ["Zr", 0.1946, 0.6142, 0.733], ["O", 0.2012, 0.0974, 0.3175], ["O", 0.7987, 0.1058, 0.561], ["O", 0.6132, 0.8587, 0.2958], ["Zr", 0.6829, 0.0781, 0.6307], ["Zr", 0.4453, 0.4978, 0.6863], ["H", 0.3992, 0.5721, 0.2576], ["H", 0.1759, 0.9855, 0.2089], ["H", 0.2166, 0.8732, 0.2258], ["H", 0.4518, 0.9763, 0.2141], ["H", 0.898, 0.2666, 0.7903], ["H", 0.7589, 0.8517, 0.9203], ["H", 0.0821, 0.5009, 0.8315], ["H", 0.0642, 0.8209, 0.7732]]}, "structure_after_r2scan": {"lattice_angstrom": [[11.424, 0.0, 0.0], [-5.712, 9.894, 0.0], [0.0, 0.0, 26.092]], "sites_fractional": [["W", 0.1208, 0.6609, 0.0704], ["Se", 0.788, 0.328, 0.0067], ["Se", 0.7884, 0.3266, 0.1351], ["W", 0.2886, 0.9948, 0.07], ["Se", 0.954, 0.6598, 0.0064], ["Se", 0.9553, 0.6614, 0.1352], ["W", 0.1211, 0.1636, 0.0696], ["Se", 0.7872, 0.8265, 0.0073], ["Se", 0.789, 0.8287, 0.135], ["W", 0.2894, 0.4958, 0.0707], ["Se", 0.9543, 0.1621, 0.0057], ["Se", 0.9554, 0.1619, 0.1346], ["W", 0.4558, 0.8274, 0.0703], ["Se", 0.1219, 0.4948, 0.0067], ["Se", 0.1215, 0.4947, 0.1347], ["W", 0.4533, 0.3264, 0.0708], ["Se", 0.1207, 0.9945, 0.0061], ["Se", 0.1198, 0.996, 0.1322], ["W", 0.6208, 0.6616, 0.0716], ["Se", 0.2893, 0.3296, 0.0062], ["Se", 0.2868, 0.3278, 0.1346], ["W", 0.7899, 0.9954, 0.0703], ["Se", 0.4561, 0.6615, 0.0064], ["Se", 0.4549, 0.6619, 0.1355], ["W", 0.6214, 0.1615, 0.0706], ["Se", 0.2885, 0.8274, 0.0063], ["Se", 0.2889, 0.8273, 0.1335], ["W", 0.7893, 0.494, 0.0712], ["Se", 0.455, 0.1617, 0.0064], ["Se", 0.4537, 0.1604, 0.1349], ["W", 0.9536, 0.8261, 0.0703], ["Se", 0.6216, 0.4945, 0.0077], ["Se", 0.6208, 0.4927, 0.1346], ["W", 0.9546, 0.3277, 0.0706], ["Se", 0.6224, 0.9949, 0.0064], ["Se", 0.6234, 0.9947, 0.1339], ["Zr", 0.6816, 0.5821, 0.4096], ["O", 0.4451, 0.2245, 0.5206], ["N", 0.9917, 0.5916, 0.7141], ["O", 0.2221, 0.177, 0.5854], ["Zr", 0.0458, 0.7546, 0.6676], ["N", 0.7439, 0.9513, 0.6742], ["Zr", 0.578, 0.2932, 0.699], ["N", 0.6805, 0.5431, 0.3285], ["O", 0.8808, 0.5957, 0.3974], ["Zr", 0.7607, 0.8074, 0.6324], ["O", 0.6516, 0.6519, 0.2392], ["Zr", 0.9252, 0.1973, 0.4914], ["O", 0.8945, 0.2122, 0.6512], ["O", 0.3688, 0.5287, 0.2919], ["O", 0.1021, 0.281, 0.312], ["Zr", 0.5865, 0.1486, 0.5132], ["N", 0.7373, 0.3382, 0.6423], ["O", 0.3829, 0.1513, 0.7268], ["Zr", 0.0115, 0.7697, 0.4372], ["O", 0.3156, 0.4286, 0.6244], ["Zr", 0.5024, 0.9037, 0.3111], ["Zr", 0.7452, 0.7542, 0.3036], ["O", 0.3667, 0.8075, 0.758], ["O", 0.0232, 0.0882, 0.5143], ["O", 0.1168, 0.8719, 0.3708], ["O", 0.634, 0.3673, 0.4278], ["O", 0.0497, 0.5129, 0.3235], ["O", 0.7838, 0.9765, 0.4653], ["Zr", 0.1304, 0.7351, 0.5359], ["Zr", 0.6175, 0.4677, 0.2554], ["Zr", 0.3914, 0.1164, 0.2788], ["Zr", 0.7709, 0.8311, 0.8109], ["O", 0.1144, 0.4781, 0.666], ["O", 0.6207, 0.81, 0.7678], ["O", 0.2074, 0.8009, 0.458], ["N", 0.5247, 0.0111, 0.6856], ["O", 0.9279, 0.7024, 0.283], ["O", 0.7584, 0.4154, 0.2589], ["O", 0.797, 0.6899, 0.4703], ["O", 0.4406, 0.3078, 0.6441], ["O", 0.8232, 0.357, 0.3713], ["O", 0.3471, 0.7791, 0.3667], ["O", 0.5639, 0.6847, 0.6558], ["Zr", 0.1941, 0.0607, 0.5228], ["O", 0.74, 0.861, 0.8828], ["Zr", 0.7967, 0.5784, 0.738], ["O", 0.7464, 0.369, 0.5268], ["O", 0.7493, 0.3733, 0.7434], ["Zr", 0.5284, 0.8194, 0.7068], ["O", 0.0369, 0.858, 0.5125], ["Zr", 0.323, 0.4902, 0.457], ["O", 0.8094, 0.1392, 0.3536], ["O", 0.2342, 0.0751, 0.4469], ["O", 0.678, 0.7756, 0.5519], ["Zr", 0.9922, 0.3157, 0.3671], ["O", 0.3003, 0.3133, 0.4919], ["N", 0.9297, 0.9396, 0.3276], ["O", 0.5108, 0.9337, 0.5063], ["O", 0.1285, 0.8619, 0.7427], ["Zr", 0.6563, 0.1669, 0.391], ["Zr", 0.2897, 0.3259, 0.3148], ["O", 0.9215, 0.9358, 0.5879], ["O", 0.4923, 0.0927, 0.336], ["O", 0.3032, 0.2716, 0.386], ["O", 0.9824, 0.6003, 0.4881], ["O", 0.3562, 0.7497, 0.2717], ["Zr", 0.4249, 0.2664, 0.4447], ["Zr", 0.9057, 0.3791, 0.6955], ["N", 0.2259, 0.9369, 0.241], ["Zr", 0.7773, 0.4811, 0.5894], ["N", 0.9065, 0.2526, 0.7518], ["Zr", 0.4026, 0.8705, 0.4391], ["O", 0.3857, 0.5397, 0.5378], ["Zr", 0.0655, 0.8889, 0.301], ["O", 0.1436, 0.5395, 0.7986], ["O", 0.9194, 0.9912, 0.7809], ["N", 0.2778, 0.7023, 0.5661], ["O", 0.0027, 0.381, 0.4441], ["O", 0.269, 0.7666, 0.6703], ["O", 0.4083, 0.6968, 0.4624], ["O", 0.8158, 0.6867, 0.7994], ["O", 0.4784, 0.0948, 0.4415], ["O", 0.6096, 0.4931, 0.5793], ["Zr", 0.8558, 0.8774, 0.5089], ["O", 0.488, 0.4885, 0.4349], ["Zr", 0.794, 0.9661, 0.3879], ["O", 0.2391, 0.4782, 0.3847], ["Zr", 0.2519, 0.6095, 0.3259], ["Zr", 0.253, 0.1403, 0.6638], ["Zr", 0.8637, 0.5188, 0.3195], ["O", 0.9557, 0.9171, 0.429], ["O", 0.2692, 0.941, 0.5503], ["N", 0.7492, 0.2025, 0.4616], ["Zr", 0.8448, 0.4259, 0.4543], ["N", 0.2352, 0.9582, 0.6519], ["Zr", 0.3732, 0.9097, 0.6096], ["N", 0.5911, 0.47, 0.721], ["Zr", 0.41, 0.3746, 0.5667], ["Zr", 0.1124, 0.0722, 0.3888], ["O", 0.5439, 0.099, 0.587], ["Zr", 0.3416, 0.952, 0.7222], ["Zr", 0.9166, 0.0938, 0.7197], ["O", 0.9878, 0.6434, 0.595], ["O", 0.5077, 0.0273, 0.247], ["O", 0.0022, 0.1625, 0.4108], ["O", 0.6936, 0.7545, 0.3813], ["Zr", 0.4903, 0.7562, 0.5404], ["Zr", 0.1951, 0.4961, 0.5952], ["O", 0.3701, 0.5923, 0.7208], ["O", 0.5881, 0.9574, 0.3912], ["N", 0.0657, 0.3336, 0.553], ["N", 0.4257, 0.3033, 0.2641], ["Zr", 0.0039, 0.151, 0.5988], ["N", 0.849, 0.7151, 0.6733], ["O", 0.5331, 0.8687, 0.6065], ["N", 0.0763, 0.1365, 0.6729], ["Zr", 0.2066, 0.6198, 0.7308], ["O", 0.2174, 0.1012, 0.3146], ["O", 0.808, 0.1072, 0.56], ["O", 0.6531, 0.8706, 0.3031], ["Zr", 0.6928, 0.0844, 0.6296], ["Zr", 0.4561, 0.5026, 0.6832], ["H", 0.4277, 0.5869, 0.265], ["H", 0.1986, 0.9604, 0.2068], ["H", 0.2443, 0.8596, 0.2346], ["H", 0.4804, 0.9787, 0.215], ["H", 0.876, 0.2538, 0.7886], ["H", 0.7726, 0.862, 0.9168], ["H", 0.0642, 0.4813, 0.818], ["H", 0.0796, 0.8167, 0.7733]]}, "definitions": "The barrier for holes is the channel's valence edge less the insulator's, and that for electrons is the insulator's conduction edge less the channel's. By our own rule, the glass's valence edge passes over one filled level for every 20 anions, which in oxides usually puts it 0.2 to 0.7 eV under the highest, and with nitrogen can put it further. Its conduction edge passes over up to as many empty levels that are spread over fewer than ten atoms.", "run_times": ["r²SCAN and HSE06 on the channel in our DFT code, 2 runs (3 to 12 atoms): 24 to 45 s each on 16 vCPUs (AMD EPYC, Intel Xeon).", "melt, quench and vibrations of the glass with PET-MAD, 6 runs (101 atoms): 2,112 to 2,162 s each on 4 vCPUs (AMD EPYC).", "r²SCAN relaxation of the glass in our DFT code, 6 runs (101 atoms): 88 to 740 s each on 16 vCPUs (AMD EPYC).", "levels of the glass in our DFT code, once with HSE06 and twice with dielectric-dependent PBE0, 6 runs (101 atoms): 194 to 850 s each on 16 vCPUs (AMD EPYC, Intel Xeon).", "melt and quench of the film with PET-MAD, 16 runs (130 atoms): 825 to 1,561 s each on 4 vCPUs (Intel Xeon).", "relaxation of the sheet on the film with PET-MAD and D3, 16 runs (166 atoms): 211 to 730 s each on 4 vCPUs (AMD EPYC, Intel Xeon).", "r²SCAN+rVV10 relaxation of the stack in our DFT code, 16 runs (166 atoms): 84 to 163 s each on 16 vCPUs (AMD EPYC)."]}